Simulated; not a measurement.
{"formula": "Sc5RhAg4", "space_group": "P4/mmm", "property": "orbital make-up of the electronic states", "method": {"name": "r²SCAN, with Löwdin's projections of the states", "program": "our DFT code", "known_error": "In our tests on 61 crystals, our DFT code and VASP agreed within 0.05 eV on a centre and 1 point on a share nine times in ten, but another choice of orbitals often changes a share by 10 to 60% of itself, and typically moves a centre by 0.1 eV, or by 0.3 for an early metal's d and 0.7 for a metal's p."}, "notes": ["Our DFT code projects the states on free atoms' orbitals, made orthogonal by Löwdin's method, and our own script averages over energy, so counts and shares are approximate.", "A shell's centre is the mean energy of the middle 80% of its filled states, over all its element's atoms, and its marks are the means around their 10% and 90% points. Its count includes its share of the bonds, so a formally empty shell has one too.", "Energies are from the Fermi level, and states are counted down to −12 eV, or −17 for Sc 3d. A shell may have gaps between its marks, so its centre is a mean and needn't be a level. Weight in a distant band can pull a mark far out, and the centre too.", "Densities of states are of both spins, and are converged to about 5%, except beside narrow peaks and in dips. Those at the Fermi level are averaged over about 0.1 eV, so beside a steep edge they take in its tail.", "The rest of the states lies in shells that aren't named, such as most elements' outer s, or in no orbital, as between the atoms. Most metals' empty p shells aren't projected on, so their neighbours' counts and shares take in part of that weight.", "The d shell of Sc is wide enough to take in part of the neighbours' states, so its weight in the filled states and at the Fermi level can be too high."], "values": {"filled_shells": {"Sc 3d": {"electrons_per_atom": 1.8, "centre_eV": -1.93, "lower_mark_eV": -5.2, "upper_mark_eV": -0.2}, "Rh 4d": {"electrons_per_atom": 8.5, "centre_eV": -2.83, "lower_mark_eV": -3.8, "upper_mark_eV": -1.7}, "Ag 4d": {"electrons_per_atom": 9.7, "centre_eV": -5.39, "lower_mark_eV": -5.9, "upper_mark_eV": -4.7}}, "states_at_the_fermi_level_per_eV_per_atom": 0.68, "mean_states_per_eV_per_atom_in_ranges_from_the_fermi_level": {"−1.5 to 0 eV": 0.53, "−0.3 to 0 eV": 0.7, "0 to 0.3 eV": 0.73, "0 to 1.5 eV": 1.08}, "shares_at_the_fermi_level_percent": {"Sc 3d": 60, "Rh 4d": 8, "Ag 4d": 4, "the rest": 28}, "states_at_the_fermi_level_per_eV_per_atom_of_its_element": {"Sc 3d": 0.82, "Rh 4d": 0.55, "Ag 4d": 0.065}}, "structure": {"cell": {"a": 3.338, "c": 17.234}, "sites": [["Sc", "1a", 0, 0, 0], ["Sc", "2g", 0, 0, 0.2046], ["Sc", "2g", 0, 0, 0.4104], ["Rh", "1d", 0.5, 0.5, 0.5], ["Ag", "2h", 0.5, 0.5, 0.1011], ["Ag", "2h", 0.5, 0.5, 0.307]], "relaxed_in": "r²SCAN", "starting_structure": "a calculated one from the Alexandria database"}, "ground_state": {"method": "r²SCAN", "program": "our DFT code", "energy_above_hull_meV_per_atom": 11, "magnetic_order": "none"}, "notes_on_the_results": {"notes": ["Within 1.5 eV of the Fermi level the density of states, per eV and atom and averaged over about 0.1 eV, is highest (1.47) at the upper end of that range. Within 1.5 eV of the Fermi level it is lowest (0.30) at −1.30 eV."]}, "run_times": {"this_property": ["Our DFT code, r²SCAN single point with density of states (10 atoms, 363 k-points, 1,600-point k-mesh for the density of states): 19 s on 16 vCPUs (AMD EPYC)."]}}